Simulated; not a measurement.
{"material": "amorphous GaScO₃ on InAs", "family": "amorphous insulators on silicon, germanium and other cubic channels", "design": {"channel": "InAs", "host": "Sc", "guest": "Ga", "share": 0.5, "nitrogen": 0}, "what": "one cell of amorphous GaScO₃", "formula": "Ga23Sc23O69", "method": "Quenched from the melt with the learned potential PET-MAD, which also gave the vibrations, and relaxed with its cell in r²SCAN (our DFT code). The gap with vibrations is from one snapshot, so its difference from the gap at rest is noisy. A gap is at Γ. It passes over one filled level for every 20 anions, and up to as many empty ones that are spread over fewer than ten atoms. The optical permittivity is from r²SCAN in VASP.", "check_against_measurements": {"summary": "This method failed its check, against internal photoemission from one group on 12 channels and photoemission from seven groups on silicon. Between channels, a change in the insulator's conduction edge over the channel's valence edge was 0.68 eV off (root mean square), where 0.5 was allowed and predicting no change gives 0.70. A change of insulator was 0.69 eV off for electrons, against 0.64, and 0.87 for holes, against 0.92. Without silica, both were about twice as far off as predicting no change. Against internal photoemission, the conduction edges of insulators other than silica lay 0.5 eV too low on silicon, on average, and 0.5 eV too high on germanium. Barriers for holes were 0.7 eV too high on average, and Al₂O₃'s and HfO₂'s on silicon 0.9 to 2.3 eV too high. Nine of the alloy channels weren't compared, SiGe among them. The channel's gap, which the barrier for electrons subtracts, is unchecked, as are the density, the permittivity and the bonds.", "properties": {}}, "caveats": ["By our own rule, a cell is partly crystallised if its cations' strongest Bragg peak is over half a perfect crystal's. Glassy ones have 0.15 to 0.4 of it, and some lie between.", "The hybrid's gaps of these glasses can miss those of real films by about 2 eV either way. Silica's is 9.9 eV against a measured 8.9 (Afanas'ev and Stesmans, 2000)."], "quench_ps": 15.0, "partly_crystallised": false, "density_g_cm3": 4.149, "optical_permittivity_zz": 3.535, "gap_ev": {"r2scan": 3.86, "hse06": 4.954, "dielectric_dependent_pbe0": 6.014, "dielectric_dependent_pbe0_with_vibrations": 5.469}, "cations": {"Ga": {"anions_around": 4.304, "median_bond_angstrom": 1.867}, "Sc": {"anions_around": 5.739, "median_bond_angstrom": 2.112}}, "largest_force_left_ev_angstrom": 0.04, "structure_from_learned_potential": {"lattice_angstrom": [[11.444, 0.0, 0.0], [0.0, 11.444, 0.0], [0.0, 0.0, 11.444]], "sites_fractional": [["Ga", 0.9028, 0.1423, 0.53], ["O", 0.3601, 0.1129, 0.9027], ["O", 0.425, 0.2493, 0.3776], ["O", 0.0096, 0.4441, 0.5824], ["O", 0.3449, 0.1558, 0.6474], ["O", 0.1595, 0.2338, 0.351], ["Ga", 0.3345, 0.3493, 0.1039], ["Ga", 0.9548, 0.0833, 0.8486], ["O", 0.0657, 0.6149, 0.9514], ["Sc", 0.8814, 0.8663, 0.6604], ["O", 0.3428, 0.0036, 0.1668], ["O", 0.3442, 0.8172, 0.0194], ["Sc", 0.3043, 0.1313, 0.3089], ["Sc", 0.5053, 0.4199, 0.3132], ["Sc", 0.7422, 0.6078, 0.6541], ["O", 0.028, 0.3936, 0.0359], ["O", 0.0637, 0.8593, 0.0407], ["Sc", 0.2145, 0.8762, 0.1405], ["O", 0.9117, 0.6751, 0.6149], ["O", 0.8474, 0.2704, 0.4331], ["Ga", 0.5785, 0.1611, 0.3882], ["Ga", 0.9753, 0.745, 0.9799], ["O", 0.4431, 0.8233, 0.5057], ["O", 0.2384, 0.0131, 0.4335], ["Ga", 0.9256, 0.5165, 0.9992], ["Ga", 0.424, 0.7338, 0.9044], ["O", 0.6039, 0.4856, 0.1724], ["O", 0.7162, 0.0822, 0.3307], ["O", 0.8482, 0.9978, 0.7711], ["O", 0.0139, 0.5784, 0.3678], ["O", 0.1833, 0.5647, 0.7426], ["O", 0.117, 0.7811, 0.7606], ["O", 0.5336, 0.0033, 0.0424], ["O", 0.5981, 0.2009, 0.5502], ["Sc", 0.0153, 0.6348, 0.7594], ["Sc", 0.3774, 0.0019, 0.558], ["O", 0.5405, 0.4185, 0.4978], ["O", 0.6809, 0.8301, 0.3319], ["O", 0.2662, 0.3645, 0.5382], ["Ga", 0.9275, 0.5522, 0.4955], ["Ga", 0.0941, 0.9435, 0.4623], ["O", 0.0355, 0.209, 0.5998], ["Sc", 0.3327, 0.7224, 0.3828], ["O", 0.3754, 0.4781, 0.1868], ["O", 0.7169, 0.8013, 0.6985], ["O", 0.4769, 0.2583, 0.0936], ["Sc", 0.7411, 0.7694, 0.1494], ["Ga", 0.0769, 0.7203, 0.368], ["O", 0.9751, 0.0625, 0.4023], ["O", 0.035, 0.953, 0.6123], ["Ga", 0.535, 0.8758, 0.3763], ["Ga", 0.9707, 0.9687, 0.1154], ["Sc", 0.6311, 0.337, 0.0814], ["Sc", 0.9017, 0.2633, 0.0334], ["O", 0.9299, 0.2194, 0.2065], ["Ga", 0.4348, 0.4452, 0.8742], ["O", 0.5332, 0.9846, 0.6694], ["O", 0.1373, 0.3231, 0.7821], ["Sc", 0.7204, 0.3479, 0.5439], ["Ga", 0.7247, 0.7742, 0.8637], ["Ga", 0.4865, 0.5694, 0.5132], ["O", 0.8981, 0.762, 0.8386], ["Ga", 0.4654, 0.8734, 0.1187], ["O", 0.0996, 0.0183, 0.1985], ["O", 0.4068, 0.4119, 0.7197], ["O", 0.6443, 0.0916, 0.8507], ["O", 0.3294, 0.5999, 0.5482], ["O", 0.4433, 0.585, 0.9621], ["O", 0.5647, 0.7342, 0.1107], ["O", 0.7463, 0.4286, 0.7061], ["O", 0.3007, 0.3881, 0.9495], ["O", 0.7919, 0.4145, 0.9989], ["O", 0.5476, 0.8331, 0.8585], ["O", 0.5774, 0.385, 0.9131], ["O", 0.948, 0.4831, 0.8264], ["O", 0.1147, 0.0609, 0.8274], ["Sc", 0.2542, 0.7323, 0.6569], ["O", 0.642, 0.2958, 0.2984], ["Sc", 0.2427, 0.1864, 0.7883], ["Sc", 0.8188, 0.9395, 0.3688], ["Sc", 0.6998, 0.0806, 0.6762], ["O", 0.4249, 0.823, 0.2697], ["O", 0.9079, 0.0664, 0.0063], ["Sc", 0.106, 0.323, 0.4939], ["Sc", 0.1352, 0.4479, 0.9022], ["O", 0.3975, 0.7078, 0.75], ["O", 0.482, 0.0295, 0.3978], ["O", 0.5872, 0.6501, 0.5977], ["O", 0.9214, 0.2373, 0.8626], ["O", 0.2672, 0.2117, 0.1439], ["O", 0.291, 0.915, 0.683], ["O", 0.4627, 0.5964, 0.3563], ["O", 0.8668, 0.6575, 0.0711], ["Ga", 0.3913, 0.1207, 0.0619], ["Ga", 0.048, 0.147, 0.2833], ["O", 0.1953, 0.7512, 0.2596], ["O", 0.8495, 0.9057, 0.195], ["Sc", 0.536, 0.8008, 0.6711], ["O", 0.9781, 0.8422, 0.3973], ["Ga", 0.7121, 0.4561, 0.86], ["O", 0.773, 0.515, 0.4987], ["Ga", 0.1401, 0.9357, 0.7322], ["Ga", 0.7891, 0.2207, 0.2872], ["Sc", 0.9512, 0.3327, 0.7184], ["Ga", 0.4911, 0.5867, 0.1217], ["O", 0.6978, 0.615, 0.8393], ["O", 0.1839, 0.7726, 0.4887], ["O", 0.7358, 0.1981, 0.0888], ["O", 0.8097, 0.2177, 0.6486], ["Ga", 0.2746, 0.478, 0.6483], ["Sc", 0.495, 0.0082, 0.8456], ["O", 0.7426, 0.8613, 0.9987], ["Sc", 0.7118, 0.0428, 0.0041], ["Sc", 0.4305, 0.2896, 0.5661], ["O", 0.8023, 0.9923, 0.5467]]}, "structure_after_r2scan": {"lattice_angstrom": [[11.361, 0.108, 0.081], [0.108, 11.503, 0.073], [0.081, 0.073, 11.461]], "sites_fractional": [["Ga", 0.9076, 0.1395, 0.5338], ["O", 0.3568, 0.1143, 0.902], ["O", 0.4252, 0.2523, 0.3781], ["O", 0.0106, 0.4421, 0.5825], ["O", 0.3442, 0.1553, 0.6434], ["O", 0.1583, 0.2306, 0.3513], ["Ga", 0.3329, 0.3514, 0.1072], ["Ga", 0.9522, 0.0813, 0.8464], ["O", 0.0631, 0.6123, 0.9519], ["Sc", 0.8825, 0.8652, 0.6614], ["O", 0.3414, 0.0054, 0.1661], ["O", 0.3452, 0.8205, 0.0198], ["Sc", 0.3074, 0.1315, 0.3094], ["Sc", 0.505, 0.4216, 0.3129], ["Sc", 0.7428, 0.6082, 0.6549], ["O", 0.0263, 0.3902, 0.0358], ["O", 0.0639, 0.8547, 0.0425], ["Sc", 0.2147, 0.8784, 0.1404], ["O", 0.913, 0.6738, 0.6157], ["O", 0.8522, 0.2724, 0.4367], ["Ga", 0.5791, 0.1627, 0.3874], ["Ga", 0.974, 0.7437, 0.9829], ["O", 0.4447, 0.825, 0.5063], ["O", 0.2398, 0.0117, 0.4316], ["Ga", 0.9236, 0.5154, 0.003], ["Ga", 0.4255, 0.7344, 0.9063], ["O", 0.6041, 0.4843, 0.1723], ["O", 0.7198, 0.0852, 0.3327], ["O", 0.8467, 0.9949, 0.7731], ["O", 0.0211, 0.5795, 0.3713], ["O", 0.1826, 0.5653, 0.7432], ["O", 0.1103, 0.7823, 0.7561], ["O", 0.5333, 0.0032, 0.0397], ["O", 0.5998, 0.2007, 0.5484], ["Sc", 0.0136, 0.6339, 0.7622], ["Sc", 0.3767, 0.0014, 0.5575], ["O", 0.5429, 0.4184, 0.4983], ["O", 0.6819, 0.8325, 0.3316], ["O", 0.2654, 0.3668, 0.5364], ["Ga", 0.9301, 0.5534, 0.4972], ["Ga", 0.0955, 0.9422, 0.4609], ["O", 0.0385, 0.2086, 0.6023], ["Sc", 0.3355, 0.7253, 0.3832], ["O", 0.3755, 0.4785, 0.1882], ["O", 0.7175, 0.7998, 0.6975], ["O", 0.4753, 0.2575, 0.0931], ["Sc", 0.7404, 0.7706, 0.1501], ["Ga", 0.0804, 0.7211, 0.369], ["O", 0.9761, 0.0633, 0.4017], ["O", 0.0336, 0.9575, 0.6099], ["Ga", 0.5351, 0.8791, 0.376], ["Ga", 0.9701, 0.9669, 0.1144], ["Sc", 0.6301, 0.335, 0.0809], ["Sc", 0.9001, 0.2603, 0.0315], ["O", 0.9278, 0.2191, 0.2051], ["Ga", 0.4338, 0.4463, 0.8737], ["O", 0.5316, 0.9833, 0.6684], ["O", 0.139, 0.3242, 0.7818], ["Sc", 0.7222, 0.3491, 0.5465], ["Ga", 0.7229, 0.7734, 0.8648], ["Ga", 0.489, 0.5691, 0.5142], ["O", 0.8956, 0.7593, 0.8419], ["Ga", 0.4662, 0.8745, 0.118], ["O", 0.0977, 0.018, 0.1955], ["O", 0.4046, 0.4097, 0.7208], ["O", 0.6403, 0.0905, 0.8457], ["O", 0.331, 0.5998, 0.5516], ["O", 0.4429, 0.5852, 0.9626], ["O", 0.5641, 0.7326, 0.1097], ["O", 0.7498, 0.4284, 0.7077], ["O", 0.3004, 0.3928, 0.9533], ["O", 0.7911, 0.4149, 0.001], ["O", 0.5486, 0.8327, 0.8585], ["O", 0.5779, 0.3866, 0.9127], ["O", 0.947, 0.4824, 0.8275], ["O", 0.1133, 0.0592, 0.825], ["Sc", 0.2537, 0.7307, 0.6585], ["O", 0.6436, 0.2957, 0.295], ["Sc", 0.2391, 0.1838, 0.784], ["Sc", 0.8199, 0.9392, 0.3684], ["Sc", 0.6966, 0.08, 0.6727], ["O", 0.4272, 0.8269, 0.2708], ["O", 0.9084, 0.0643, 0.0045], ["Sc", 0.1064, 0.3214, 0.4925], ["Sc", 0.1343, 0.4461, 0.9036], ["O", 0.3969, 0.7111, 0.753], ["O", 0.482, 0.0329, 0.3962], ["O", 0.5864, 0.649, 0.5992], ["O", 0.9207, 0.2352, 0.861], ["O", 0.265, 0.2142, 0.1458], ["O", 0.2897, 0.914, 0.6817], ["O", 0.4633, 0.5963, 0.3576], ["O", 0.8648, 0.6561, 0.075], ["Ga", 0.3887, 0.1228, 0.0605], ["Ga", 0.049, 0.1467, 0.2805], ["O", 0.1997, 0.7525, 0.2602], ["O", 0.8493, 0.904, 0.1948], ["Sc", 0.5361, 0.8006, 0.6711], ["O", 0.9793, 0.8428, 0.3981], ["Ga", 0.714, 0.4574, 0.8617], ["O", 0.7754, 0.5159, 0.4997], ["Ga", 0.1376, 0.9357, 0.7296], ["Ga", 0.793, 0.2238, 0.2953], ["Sc", 0.9498, 0.3338, 0.7191], ["Ga", 0.4915, 0.5862, 0.1199], ["O", 0.6972, 0.6153, 0.8388], ["O", 0.1852, 0.7751, 0.489], ["O", 0.7335, 0.1957, 0.0774], ["O", 0.8098, 0.2158, 0.6493], ["Ga", 0.2722, 0.4762, 0.6481], ["Sc", 0.4924, 0.0077, 0.8447], ["O", 0.7416, 0.8607, 0.9987], ["Sc", 0.7118, 0.0423, 0.9974], ["Sc", 0.4299, 0.2896, 0.5645], ["O", 0.8028, 0.9907, 0.5474]]}, "run_times": ["r²SCAN and HSE06 on the channel's crystal in our DFT code (8 atoms): 52 s on 16 vCPUs (AMD EPYC).", "melt, quench and vibrations of the glass with PET-MAD, 6 runs (115 atoms): 1,742 to 2,979 s each on 4 vCPUs (AMD EPYC, Intel Xeon).", "r²SCAN relaxation of the glass in our DFT code, 6 runs (115 atoms): 110 to 466 s each on 16 vCPUs (AMD EPYC, Intel Xeon).", "levels of the glass in our DFT code, once with HSE06 and twice with dielectric-dependent PBE0, 6 runs (115 atoms): 327 to 579 s each on 16 vCPUs (AMD EPYC).", "melt and quench of the insulator on the channel with PET-MAD, 10 runs (270 atoms): 795 to 1,734 s each on 16 vCPUs (AMD EPYC, Intel Xeon).", "r²SCAN relaxation of the stack in our DFT code, 10 runs (270 atoms): 288 to 1,091 s each on 16 vCPUs (AMD EPYC, Intel Xeon)."]}